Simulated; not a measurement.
{"series": "Loss of Me from MMe2(SiH3) as a radical, in the gas", "what_changes": "the central atom, M", "about": "These values are gathered from the members' own records, and the series may have further members that aren't given here. A pair of members is compared in the methods that have both. The methods disagree on it if two put it in opposite orders, each by more than any stated margin, and it's otherwise too close to tell if one is within that margin. Signs are counted likewise. A percentage is null where the mean size is within the margin. Agreement between methods doesn't show that they're right.", "quantities": [{"quantity": "the reaction's enthalpy at 298 K, in kJ/mol", "methods_and_checks": ["Single points, in Gaussian bases, on PBE0-D3(BJ) structures, with shared vibrational and spin–orbit terms. CCSD(T) is in a triple-zeta basis, with MP2's correction to quadruple zeta. A member may never have been made. The check that follows covers only the members that are marked as within it. On 36 measured main-group bond enthalpies (nearly all to H, halogens or alkyls, and none of them to Ga or In), ωB97M-V is off by a mean of 10 kJ/mol (3.1%), and passes the marks that were set beforehand."], "members": [{"member": "BMe2(SiH3)", "ωB97M-V": 423.2, "PBE0-D3(BJ)": 408.3, "r²SCAN-D4": 386.6, "ωB97M(2)": 423.4, "CCSD(T)": 413.2}, {"member": "AlMe2(SiH3)", "ωB97M-V": 346.3, "PBE0-D3(BJ)": 324.0, "r²SCAN-D4": 311.8, "ωB97M(2)": 343.6, "CCSD(T)": 335.9}, {"member": "GaMe2(SiH3)", "ωB97M-V": 307.6, "PBE0-D3(BJ)": 297.7, "r²SCAN-D4": 283.5, "ωB97M(2)": 312.8, "CCSD(T)": 309.3}, {"member": "InMe2(SiH3)", "ωB97M-V": 265.5, "PBE0-D3(BJ)": 252.4, "r²SCAN-D4": 235.6, "ωB97M(2)": 266.6, "CCSD(T)": 260.7}], "agreement": {"margin": 4.0, "all methods": {"on_each_member's_sign": {"agree": 4, "disagree": 0}, "on_each_pair's_order": {"agree": 6, "disagree": 0}}, "PBE0-D3(BJ) against ωB97M-V": {"on_each_member's_sign": {"agree": 4, "disagree": 0}, "on_each_pair's_order": {"agree": 6, "disagree": 0}, "mean_difference": -15.1, "mean_absolute_difference_as_percent_of_the_mean_size": 4.5, "mean_absolute_difference_in_changes_between_members_as_percent_of_their_mean_size": 7.6}, "r²SCAN-D4 against ωB97M-V": {"on_each_member's_sign": {"agree": 4, "disagree": 0}, "on_each_pair's_order": {"agree": 6, "disagree": 0}, "mean_difference": -31.3, "mean_absolute_difference_as_percent_of_the_mean_size": 9.3, "mean_absolute_difference_in_changes_between_members_as_percent_of_their_mean_size": 8.2}, "ωB97M(2) against ωB97M-V": {"on_each_member's_sign": {"agree": 4, "disagree": 0}, "on_each_pair's_order": {"agree": 6, "disagree": 0}, "mean_difference": 0.95, "mean_absolute_difference_as_percent_of_the_mean_size": 0.7, "mean_absolute_difference_in_changes_between_members_as_percent_of_their_mean_size": 4.8}, "CCSD(T) against ωB97M-V": {"on_each_member's_sign": {"agree": 4, "disagree": 0}, "on_each_pair's_order": {"agree": 6, "disagree": 0}, "mean_difference": -5.88, "mean_absolute_difference_as_percent_of_the_mean_size": 2.0, "mean_absolute_difference_in_changes_between_members_as_percent_of_their_mean_size": 8.1}}}, {"quantity": "the length of the bond that breaks, in Å", "methods_and_checks": ["Relaxed in PBE0-D3(BJ), in the DFT code. On 33 measured gas-phase bond lengths, PBE0-D3(BJ) is off by a mean of 0.009 Å (0.5%), and passes the marks that were set beforehand."], "members": [{"member": "BMe2(SiH3)", "PBE0-D3(BJ)": 1.56}, {"member": "AlMe2(SiH3)", "PBE0-D3(BJ)": 1.956}, {"member": "GaMe2(SiH3)", "PBE0-D3(BJ)": 1.965}, {"member": "InMe2(SiH3)", "PBE0-D3(BJ)": 2.164}]}]}